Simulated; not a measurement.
{"formula": "Na2Pb2InBr7", "space_group": "Imm2", "property": "orbital make-up of the electronic states", "method": {"name": "r²SCAN+rVV10, with Löwdin's projections of the states", "program": "our DFT code", "known_error": "In our tests on 61 crystals, our DFT code and VASP agreed within 0.05 eV on a centre and 1 point on a share nine times in ten, but another choice of orbitals often changes a share by 10 to 60% of itself, and typically moves a centre by 0.1 eV, or by 0.3 for an early metal's d and 0.7 for a metal's p."}, "notes": ["Our DFT code projects the states on free atoms' orbitals, made orthogonal by Löwdin's method, and our own script averages over energy, so counts and shares are approximate.", "A shell's centre is the mean energy of the middle 80% of its filled states, over all its element's atoms, and its marks are the means around their 10% and 90% points. Its count includes its share of the bonds, so a formally empty shell has one too.", "Energies are from the valence-band top, and states are counted down to −17 eV. A shell may have gaps between its marks, so its centre is a mean and needn't be a level. Weight in a distant band can pull a mark far out, and the centre too.", "The shares of the highest filled and the lowest empty state are means over any states that are degenerate with them. Those within 0.3 eV can differ, since a flatter band nearby can outweigh that state.", "The rest of the states lies in shells that aren't named, such as most elements' outer s, or in no orbital, as between the atoms. Most metals' empty p shells aren't projected on, so their neighbours' counts and shares take in part of that weight.", "These states are calculated without spin–orbit coupling, which would split Br 4p, In 5p and Pb 6p.", "The remaining notes are on the crystal's structure and ground state.", "Without spin–orbit coupling, the gap in r²SCAN+rVV10 of a halide of Tl or Pb is typically about 10% too narrow.", "With spin–orbit coupling a gap in r²SCAN+rVV10 is usually too narrow, so it needn't be nearer the real one than the gap without."], "structure": {"cell": {"a": 5.961, "b": 23.471, "c": 5.935}, "sites": [["Na", "4d", 0, 0.2479, 0], ["Pb", "4d", 0, 0.3751, 0.4898], ["In", "2a", 0, 0, 0.312], ["Br", "2b", 0, 0.5, 0.5661], ["Br", "4d", 0, 0.1167, 0.0061], ["Br", "4d", 0, 0.2475, 0.4999], ["Br", "4d", 0, 0.3732, 0.9922]], "relaxed_in": "r²SCAN+rVV10", "starting_structure": "a calculated one from the Alexandria database"}, "values": {"filled_shells": {"Pb 6s": {"electrons_per_atom": 2.0, "centre_eV": -6.9, "lower_mark_eV": -8.8, "upper_mark_eV": -1.0}, "Pb 6p": {"electrons_per_atom": 1.4, "centre_eV": null, "lower_mark_eV": null, "upper_mark_eV": -2.0}, "In 5s": {"electrons_per_atom": 2.0, "centre_eV": -2.7, "lower_mark_eV": -4.2, "upper_mark_eV": -0.9}, "In 5p": {"electrons_per_atom": 0.7, "centre_eV": null, "lower_mark_eV": null, "upper_mark_eV": -1.2}, "Br 4p": {"electrons_per_atom": 5.5, "centre_eV": -2.19, "lower_mark_eV": -3.6, "upper_mark_eV": -1.2}}, "shares_within_0.3_eV_of_the_valence_band_top_percent": {"Br 4p": 69, "Pb 6s": 26, "Pb 6p": 4, "the rest": 1}, "shares_within_0.3_eV_of_the_conduction_band_bottom_percent": {"Pb 6p": 81, "Br 4p": 4, "In 5p": 3, "the rest": 12}, "shares_of_the_highest_filled_state_percent": {"Br 4p": 70, "Pb 6s": 28, "Pb 6p": 1, "the rest": 1}, "shares_of_the_lowest_empty_state_percent": {"Pb 6p": 83, "In 5p": 3, "Br 4p": 1, "the rest": 13}}, "ground_state": {"method": "r²SCAN+rVV10", "program": "our DFT code", "energy_above_hull_meV_per_atom": 73, "magnetic_order": "none"}, "notes_on_the_results": {"notes": ["Part of Pb 6p lies far down, among the s bands, which pull its lower mark down to −14.4 eV, and can pull its centre too, which comes out at −4.52 eV, so neither is given as a value.", "Part of In 5p lies far down, among the s bands, which pull its lower mark down to −14.6 eV, and can pull its centre too, which comes out at −3.72 eV, so neither is given as a value."]}, "run_times": {"this_property": ["Our DFT code, r²SCAN+rVV10 single point with density of states (12 atoms, 5×5×5 k-mesh, 10×10×10 k-mesh for the density of states): 2.3 min on 16 vCPUs (Intel Xeon)."]}}